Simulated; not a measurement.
{"formula": "SrCaNiSi", "space_group": "R3m", "property": "one free layer's structure and bands, and the energy to peel it off the crystal", "method": {"name": "r²SCAN+rVV10", "program": "dft", "known_error": "In our tests its exfoliation energies lay within the wide scatter of measurements for three crystals and 35% under the one measurement for a fourth, and of gapless layers only graphene has been compared, whose work function it put 0.3 eV too low."}, "notes": ["Energies are for each Å² that the layer has in the crystal.", "The layer is polar, so its work functions are for its lower face and then its upper one, by the heights in its structure.", "The layer's values leave out spin–orbit coupling.", "The layer was relaxed with about 14 Å of vacuum between its images, keeping its symmetry, and wasn't tested for distortions or unstable vibrations. Its cell is converged to about 0.3% by its stress, with any steps made between relaxations in fixed cells.", "The space group and the ground state are the bulk crystal's, as are the sizes of the errors in the later notes, though their warnings about the method hold for the layer too."], "caution": "Some of these results are doubtful; see the notes after them.", "structure": {"free_layer": {"layer_group_in_its_standard_setting": "p3m1", "cell": {"a": 4.129, "b": 4.129, "gamma": 120.0}, "columns": ["element", "x", "y", "height_Å"], "atoms": [["Sr", 0.0, 0.0, -1.873], ["Ca", 0.0, 0.0, 1.873], ["Ni", 0.6667, 0.3333, 0.145], ["Si", 0.3333, 0.6667, 0.135]], "relaxed_in": "r²SCAN+rVV10"}, "bulk_crystal": {"cell": {"a": 4.049, "c": 23.61}, "sites": [["Sr", "3a", 0, 0, 0], ["Ca", "3a", 0, 0, 0.1703], ["Ni", "3a", 0, 0, 0.757], ["Si", "3a", 0, 0, 0.4236]], "relaxed_in": "r²SCAN+rVV10", "starting_structure": "a calculated one from the Alexandria database"}}, "values": {"exfoliation_energy_meV_per_Å2": 49.7, "exfoliation_energy_meV_per_atom": 177, "layer_band_gap_eV": 0.0, "layer_states_at_fermi_level_per_eV_per_atom": 0.5, "layer_work_function_eV": [3.1, 2.81], "layer_step_in_vacuum_level_eV": 0.29, "layer_magnetic_order": "none", "layer_thickness_between_outermost_nuclei_Å": 3.75, "layer_strain_when_freed_percent": 2.0, "layer_spacing_in_the_crystal_Å": 7.87, "shortest_contact_between_layers_Å": 4.5}, "ground_state": {"method": "r²SCAN+rVV10", "program": "dft", "energy_above_hull_meV_per_atom": 71, "magnetic_order": "none"}, "notes_on_the_results": {"notes": ["Those differ slightly, which adds to the error of any difference between the runs, and can by itself fail a check.", "The shortest contact between the crystal's layers is Sr–Ca, which may be partly a chemical bond, unlike those in the van der Waals crystals of our tests."]}, "run_times": {"this_property": ["r²SCAN+rVV10 single point, 3 runs (4 atoms, 1,764 k-points): 47 to 51 s each on 4 vCPUs (AMD EPYC), summing to 2.5 min.", "r²SCAN+rVV10 single point (4 atoms, 1,764 k-points): 19 s on 16 vCPUs (AMD EPYC).", "r²SCAN+rVV10 single point, 4 runs (4 atoms, 196 k-points, cell with vacuum): from 24 s to 4.5 min (spin-polarised) on 4 vCPUs (AMD EPYC), summing to 8.6 min.", "r²SCAN+rVV10 relaxation in a fixed cell, 3 runs (4 atoms, 196 k-points, cell with vacuum, 4 steps): 63 to 71 s each on 4 vCPUs (AMD EPYC), summing to 3.3 min.", "r²SCAN+rVV10 single point with band energies (4 atoms, 196 k-points, bands at 115 k-points, cell with vacuum): 42 s on 4 vCPUs (AMD EPYC).", "Together these used 65 vCPU-minutes."]}}